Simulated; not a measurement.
{"material": "amorphous BaSiO₃ on SiGe", "family": "amorphous insulators on silicon, germanium and other cubic channels", "design": {"channel": "SiGe", "host": "Ba", "guest": "Si", "share": 0.5, "nitrogen": 0}, "what": "one periodic stack of amorphous BaSiO₃ and SiGe(001), with two interfaces", "formula": "Ba24Ge44O88Si68", "method": "A stack is periodic, with two abrupt interfaces on SiGe(001), and has no native oxide, interlayer, hydrogen or fixed charge. The insulator has just enough extra anions to take the electrons of the faces' cut bonds. The channel is an unstrained, ordered cell of eight atoms, and not a random alloy. The insulator was melted and quenched between the faces by the learned potential PET-MAD, with every mass set to 25 u, under restraints that keep the channel whole, its back bonds free of anions, the anions apart and the film unpolarised. Then r²SCAN relaxed it for up to about eight steps at one k-point, with the channel's inner planes held, and lined up the two sides by the potentials at their atoms. The insulator's edges are medians over 6 cells of the glass alone, which PET-MAD quenched and r²SCAN relaxed. They are from PBE0 with 1/ε∞ of exact exchange, in one snapshot of PET-MAD's zero-point and 300 K vibrations. The channel's edges are HSE06's at r²SCAN's lattice, with the valence edge raised as spin–orbit coupling raises r²SCAN's. The code is our DFT code, but for the channel's lattice and spin–orbit shift and the glass's ε∞, which are VASP's.", "check_against_measurements": {"summary": "This method failed its check, against internal photoemission from one group on 12 channels and photoemission from seven groups on silicon. Between channels, a change in the insulator's conduction edge over the channel's valence edge was 0.68 eV off (root mean square), where 0.5 was allowed and predicting no change gives 0.70. A change of insulator was 0.69 eV off for electrons, against 0.64, and 0.87 for holes, against 0.92. Without silica, both were about twice as far off as predicting no change. Against internal photoemission, the conduction edges of insulators other than silica lay 0.5 eV too low on silicon, on average, and 0.5 eV too high on germanium. Barriers for holes were 0.7 eV too high on average, and Al₂O₃'s and HfO₂'s on silicon 0.9 to 2.3 eV too high. Nine of the alloy channels weren't compared, SiGe among them. The channel's gap, which the barrier for electrons subtracts, is unchecked, as are the density, the permittivity and the bonds.", "properties": {}}, "caveats": ["The potential feels no long-range field, and it sets where the ions near the interface end up, and so the interface's dipole. Melting eight pairs again in r²SCAN moved their mean barriers by up to 0.7 eV, and the standard errors leave that out.", "A stack has a gap if r²SCAN gives it over 0.3 eV at its one k-point. The others are averaged in, and the mean is unsound if they are the majority.", "By our own rule, a cell is partly crystallised if its cations' strongest Bragg peak is over half a perfect crystal's. Glassy ones have 0.15 to 0.4 of it, and some lie between.", "The hybrid's gaps of these glasses can miss those of real films by about 2 eV either way. Silica's is 9.9 eV against a measured 8.9 (Afanas'ev and Stesmans, 2000)."], "this_stack": {"electron_barrier_ev": 2.197, "hole_barrier_ev": 3.825, "r2scan_gap_at_one_k_point_ev": 0.178}, "mean_of_all_stacks": {"electron_barrier_ev": 2.45, "hole_barrier_ev": 3.574, "percent_with_a_gap": 60.0}, "partly_crystallised": false, "strongest_bragg_peak_of_the_cations": 0.236, "mean_atom_of_the_channel_faces": {"bonds_to_insulator_anions": 2.0, "bonds_to_insulator_cations": 0.0, "bonds_along_the_face": 0.0, "share_with_under_four_bonds": 0.062}, "largest_force_left_ev_angstrom": 0.096, "quench_ps": 13.8, "structure_from_learned_potential": {"lattice_angstrom": [[11.106, 0.0, 0.0], [0.0, 11.106, 0.0], [0.0, 0.0, 35.315]], "sites_fractional": [["Si", 0.0254, 0.0228, 0.3938], ["Ge", 0.2452, 0.2384, 0.3881], ["Si", 0.9789, 0.4829, 0.3925], ["Ge", 0.2708, 0.771, 0.3963], ["Si", 0.4928, 0.9801, 0.3962], ["Ge", 0.7592, 0.2663, 0.3879], ["Si", 0.5423, 0.5239, 0.3968], ["Ge", 0.752, 0.7541, 0.397], ["Si", 0.1207, 0.379, 0.3531], ["Ge", 0.3927, 0.1214, 0.3537], ["Si", 0.125, 0.8771, 0.3551], ["Ge", 0.3871, 0.6233, 0.3581], ["Si", 0.6223, 0.3855, 0.3508], ["Ge", 0.8829, 0.1216, 0.3529], ["Si", 0.6249, 0.8722, 0.3542], ["Ge", 0.8805, 0.6329, 0.3539], ["Si", 0.0036, 0.2509, 0.3139], ["Ge", 0.2512, 0.0022, 0.3153], ["Si", 0.0068, 0.7524, 0.3151], ["Ge", 0.2514, 0.5051, 0.3165], ["Si", 0.5054, 0.2525, 0.3142], ["Ge", 0.7467, 0.0004, 0.3152], ["Si", 0.5024, 0.7487, 0.3153], ["Ge", 0.7524, 0.5073, 0.3137], ["Si", 0.1223, 0.125, 0.2752], ["Ge", 0.3778, 0.375, 0.2752], ["Si", 0.1223, 0.625, 0.2752], ["Ge", 0.3778, 0.875, 0.2752], ["Si", 0.6223, 0.125, 0.2752], ["Ge", 0.8778, 0.375, 0.2752], ["Si", 0.6223, 0.625, 0.2752], ["Ge", 0.8778, 0.875, 0.2752], ["Si", 0.0027, 0.0, 0.2359], ["Ge", 0.2472, 0.25, 0.2359], ["Si", 0.0027, 0.5, 0.2359], ["Ge", 0.2472, 0.75, 0.2359], ["Si", 0.5027, 0.0, 0.2359], ["Ge", 0.7472, 0.25, 0.2359], ["Si", 0.5027, 0.5, 0.2359], ["Ge", 0.7472, 0.75, 0.2359], ["Si", 0.1223, 0.375, 0.1966], ["Ge", 0.3778, 0.125, 0.1966], ["Si", 0.1223, 0.875, 0.1966], ["Ge", 0.3778, 0.625, 0.1966], ["Si", 0.6223, 0.375, 0.1966], ["Ge", 0.8778, 0.125, 0.1966], ["Si", 0.6223, 0.875, 0.1966], ["Ge", 0.8778, 0.625, 0.1966], ["Si", 0.0027, 0.25, 0.1572], ["Ge", 0.2472, 0.0, 0.1572], ["Si", 0.0027, 0.75, 0.1572], ["Ge", 0.2472, 0.5, 0.1572], ["Si", 0.5027, 0.25, 0.1572], ["Ge", 0.7472, 0.0, 0.1572], ["Si", 0.5027, 0.75, 0.1572], ["Ge", 0.7472, 0.5, 0.1572], ["Si", 0.1223, 0.125, 0.1179], ["Ge", 0.3778, 0.375, 0.1179], ["Si", 0.1223, 0.625, 0.1179], ["Ge", 0.3778, 0.875, 0.1179], ["Si", 0.6223, 0.125, 0.1179], ["Ge", 0.8778, 0.375, 0.1179], ["Si", 0.6223, 0.625, 0.1179], ["Ge", 0.8778, 0.875, 0.1179], ["Si", 0.0067, 0.9989, 0.0779], ["Ge", 0.2503, 0.2503, 0.0779], ["Si", 0.0039, 0.5003, 0.0785], ["Ge", 0.2424, 0.7578, 0.0767], ["Si", 0.5026, 0.9966, 0.0779], ["Ge", 0.7488, 0.2477, 0.0784], ["Si", 0.5018, 0.4959, 0.0787], ["Ge", 0.7496, 0.7497, 0.0769], ["Si", 0.1235, 0.3788, 0.0392], ["Ge", 0.3779, 0.1207, 0.039], ["Si", 0.1062, 0.8711, 0.0349], ["Ge", 0.3796, 0.6258, 0.0411], ["Si", 0.6101, 0.3569, 0.0395], ["Ge", 0.8858, 0.1295, 0.0387], ["Si", 0.6183, 0.8674, 0.0371], ["Ge", 0.8865, 0.6255, 0.0371], ["Si", 0.0246, 0.2408, 0.9995], ["Ge", 0.2305, 0.0168, 0.9983], ["Si", 0.9933, 0.6705, 0.9796], ["Ge", 0.2358, 0.5219, 0.0003], ["Si", 0.5178, 0.2113, 0.9964], ["Ge", 0.7395, 0.0128, 0.0024], ["Si", 0.5228, 0.7113, 0.9992], ["Ge", 0.7354, 0.4961, 0.0067], ["O", 0.3069, 0.0029, 0.9562], ["O", 0.128, 0.1262, 0.4005], ["O", 0.9732, 0.3113, 0.9613], ["O", 0.4632, 0.7317, 0.9587], ["Si", 0.5571, 0.0555, 0.679], ["Ba", 0.5087, 0.4832, 0.9368], ["Ba", 0.3847, 0.6828, 0.816], ["Ba", 0.8547, 0.7666, 0.5741], ["O", 0.3499, 0.8308, 0.8839], ["O", 0.3519, 0.0987, 0.594], ["O", 0.8639, 0.3418, 0.564], ["Si", 0.6667, 0.725, 0.7696], ["Si", 0.4806, 0.1607, 0.6036], ["O", 0.4553, 0.9529, 0.681], ["O", 0.2415, 0.3218, 0.8092], ["O", 0.0133, 0.537, 0.4324], ["Si", 0.26, 0.105, 0.5577], ["Ba", 0.7927, 0.949, 0.7284], ["O", 0.478, 0.302, 0.5919], ["O", 0.0164, 0.9558, 0.7532], ["O", 0.0667, 0.7891, 0.8616], ["O", 0.5934, 0.8189, 0.7425], ["O", 0.0205, 0.8293, 0.5345], ["O", 0.682, 0.9182, 0.5343], ["O", 0.38, 0.0718, 0.8775], ["Si", 0.807, 0.0582, 0.639], ["O", 0.9672, 0.555, 0.9503], ["O", 0.2843, 0.4749, 0.9555], ["O", 0.6703, 0.5918, 0.7474], ["O", 0.4773, 0.291, 0.8714], ["Ba", 0.1377, 0.5815, 0.6317], ["O", 0.9009, 0.5413, 0.602], ["O", 0.7933, 0.993, 0.5965], ["O", 0.2491, 0.7594, 0.7562], ["O", 0.8042, 0.7681, 0.7763], ["O", 0.1111, 0.5842, 0.7307], ["O", 0.2442, 0.7437, 0.4436], ["O", 0.6791, 0.3435, 0.5151], ["O", 0.1668, 0.9997, 0.8769], ["Si", 0.8007, 0.2749, 0.5262], ["O", 0.6822, 0.4088, 0.7019], ["O", 0.0186, 0.3183, 0.8345], ["Ba", 0.8213, 0.1711, 0.8609], ["O", 0.685, 0.0027, 0.6605], ["O", 0.6785, 0.3561, 0.8339], ["O", 0.5113, 0.1619, 0.6486], ["O", 0.5257, 0.5219, 0.8647], ["Si", 0.2433, 0.6577, 0.7237], ["O", 0.464, 0.393, 0.8027], ["O", 0.5818, 0.0911, 0.5795], ["O", 0.6119, 0.0866, 0.8638], ["O", 0.2903, 0.2721, 0.4333], ["O", 0.7034, 0.2308, 0.4321], ["Si", 0.201, 0.383, 0.5488], ["O", 0.765, 0.7913, 0.9073], ["O", 0.9075, 0.4012, 0.8958], ["O", 0.622, 0.1124, 0.9838], ["Ba", 0.1173, 0.6336, 0.4915], ["O", 0.8976, 0.2714, 0.4927], ["O", 0.0498, 0.4068, 0.6837], ["O", 0.8114, 0.2013, 0.6348], ["O", 0.8595, 0.1196, 0.7819], ["O", 0.1251, 0.1468, 0.983], ["Ba", 0.5208, 0.9316, 0.9274], ["O", 0.2315, 0.7185, 0.6815], ["Si", 0.4867, 0.1491, 0.8567], ["O", 0.381, 0.8897, 0.4053], ["Si", 0.0174, 0.4419, 0.8629], ["Ba", 0.4879, 0.266, 0.4716], ["Ba", 0.1097, 0.2014, 0.4757], ["O", 0.0792, 0.4389, 0.5696], ["Ba", 0.7682, 0.0226, 0.4649], ["O", 0.5985, 0.7046, 0.8091], ["O", 0.7671, 0.4359, 0.9578], ["O", 0.926, 0.0061, 0.6596], ["Ba", 0.3901, 0.8821, 0.4897], ["Si", 0.0257, 0.464, 0.7245], ["O", 0.3597, 0.5717, 0.7238], ["Si", 0.99, 0.0535, 0.7855], ["Si", 0.5429, 0.3961, 0.8434], ["O", 0.5196, 0.4565, 0.4354], ["O", 0.1979, 0.4023, 0.5048], ["O", 0.154, 0.0081, 0.5664], ["Si", 0.3007, 0.9492, 0.8625], ["O", 0.7723, 0.1337, 0.5371], ["O", 0.9686, 0.9902, 0.4334], ["O", 0.3628, 0.2399, 0.7495], ["Ba", 0.778, 0.4768, 0.4643], ["Ba", 0.7022, 0.2838, 0.7623], ["O", 0.3129, 0.4544, 0.569], ["O", 0.6446, 0.6262, 0.4042], ["Si", 0.1364, 0.8565, 0.5612], ["Ba", 0.7537, 0.6281, 0.8569], ["Ba", 0.4268, 0.3714, 0.6969], ["O", 0.8845, 0.5071, 0.729], ["O", 0.1421, 0.454, 0.8845], ["Ba", 0.1371, 0.9168, 0.6714], ["O", 0.1383, 0.6538, 0.9858], ["Ba", 0.7048, 0.4144, 0.6268], ["Ba", 0.1994, 0.6706, 0.912], ["O", 0.985, 0.9921, 0.8288], ["O", 0.9659, 0.5509, 0.8388], ["Si", 0.9048, 0.4261, 0.9416], ["O", 0.1916, 0.2386, 0.561], ["O", 0.2819, 0.3626, 0.6358], ["O", 0.8733, 0.3813, 0.3998], ["O", 0.5425, 0.0227, 0.4364], ["Si", 0.8621, 0.8685, 0.9291], ["O", 0.9416, 0.9581, 0.9003], ["O", 0.4427, 0.1639, 0.8122], ["O", 0.4595, 0.2675, 0.9594], ["Si", 0.9332, 0.474, 0.5631], ["Ba", 0.4067, 0.9864, 0.7569], ["Si", 0.0419, 0.9282, 0.867], ["O", 0.4718, 0.5084, 0.6274], ["Ba", 0.5109, 0.7166, 0.6802], ["Si", 0.3858, 0.4109, 0.6076], ["O", 0.9085, 0.5531, 0.5262], ["Ba", 0.0416, 0.2567, 0.6305], ["O", 0.3193, 0.0936, 0.5166], ["O", 0.7932, 0.9639, 0.9572], ["Si", 0.7025, 0.0304, 0.5615], ["Si", 0.7473, 0.5373, 0.7114], ["Si", 0.1022, 0.2958, 0.7967], ["O", 0.2538, 0.8028, 0.5398], ["O", 0.6295, 0.6099, 0.9905], ["Ba", 0.2508, 0.2411, 0.9226], ["O", 0.097, 0.155, 0.7857], ["O", 0.738, 0.6231, 0.6752], ["O", 0.1069, 0.806, 0.6042], ["O", 0.0552, 0.3768, 0.7613], ["O", 0.5931, 0.1149, 0.719], ["O", 0.3115, 0.9261, 0.8183], ["Ba", 0.0263, 0.7329, 0.7902], ["O", 0.964, 0.787, 0.9528], ["Si", 0.3721, 0.2806, 0.7921]]}, "structure_after_r2scan": {"lattice_angstrom": [[11.106, 0.0, 0.0], [0.0, 11.106, 0.0], [0.0, 0.0, 35.315]], "sites_fractional": [["Si", 0.0222, 0.0218, 0.3938], ["Ge", 0.2421, 0.2372, 0.3898], ["Si", 0.9749, 0.4813, 0.3925], ["Ge", 0.2703, 0.7705, 0.3969], ["Si", 0.4916, 0.9796, 0.3963], ["Ge", 0.7561, 0.2657, 0.3882], ["Si", 0.5384, 0.5187, 0.3977], ["Ge", 0.7484, 0.7487, 0.402], ["Si", 0.121, 0.3792, 0.3535], ["Ge", 0.39, 0.122, 0.3537], ["Si", 0.1232, 0.8746, 0.3555], ["Ge", 0.3856, 0.6226, 0.3582], ["Si", 0.6203, 0.3837, 0.3508], ["Ge", 0.879, 0.1206, 0.3526], ["Si", 0.6278, 0.8689, 0.3552], ["Ge", 0.8753, 0.6347, 0.3543], ["Si", 0.0028, 0.2506, 0.3148], ["Ge", 0.2496, 0.0003, 0.316], ["Si", 0.0047, 0.7508, 0.3152], ["Ge", 0.2512, 0.5041, 0.3164], ["Si", 0.504, 0.2516, 0.3141], ["Ge", 0.7446, 0.9977, 0.3151], ["Si", 0.5028, 0.7494, 0.3162], ["Ge", 0.7513, 0.5062, 0.3143], ["Si", 0.1223, 0.125, 0.2752], ["Ge", 0.3778, 0.375, 0.2752], ["Si", 0.1223, 0.625, 0.2752], ["Ge", 0.3778, 0.875, 0.2752], ["Si", 0.6223, 0.125, 0.2752], ["Ge", 0.8778, 0.375, 0.2752], ["Si", 0.6223, 0.625, 0.2752], ["Ge", 0.8778, 0.875, 0.2752], ["Si", 0.0027, 0.0, 0.2359], ["Ge", 0.2472, 0.25, 0.2359], ["Si", 0.0027, 0.5, 0.2359], ["Ge", 0.2472, 0.75, 0.2359], ["Si", 0.5027, 0.0, 0.2359], ["Ge", 0.7472, 0.25, 0.2359], ["Si", 0.5027, 0.5, 0.2359], ["Ge", 0.7472, 0.75, 0.2359], ["Si", 0.1223, 0.375, 0.1966], ["Ge", 0.3778, 0.125, 0.1966], ["Si", 0.1223, 0.875, 0.1966], ["Ge", 0.3778, 0.625, 0.1966], ["Si", 0.6223, 0.375, 0.1966], ["Ge", 0.8778, 0.125, 0.1966], ["Si", 0.6223, 0.875, 0.1966], ["Ge", 0.8778, 0.625, 0.1966], ["Si", 0.0027, 0.25, 0.1572], ["Ge", 0.2472, 0.0, 0.1572], ["Si", 0.0027, 0.75, 0.1572], ["Ge", 0.2472, 0.5, 0.1572], ["Si", 0.5027, 0.25, 0.1572], ["Ge", 0.7472, 0.0, 0.1572], ["Si", 0.5027, 0.75, 0.1572], ["Ge", 0.7472, 0.5, 0.1572], ["Si", 0.1223, 0.125, 0.1179], ["Ge", 0.3778, 0.375, 0.1179], ["Si", 0.1223, 0.625, 0.1179], ["Ge", 0.3778, 0.875, 0.1179], ["Si", 0.6223, 0.125, 0.1179], ["Ge", 0.8778, 0.375, 0.1179], ["Si", 0.6223, 0.625, 0.1179], ["Ge", 0.8778, 0.875, 0.1179], ["Si", 0.0053, 0.9994, 0.0781], ["Ge", 0.2498, 0.2506, 0.0787], ["Si", 0.0028, 0.5004, 0.0792], ["Ge", 0.2398, 0.7587, 0.0771], ["Si", 0.5004, 0.9977, 0.079], ["Ge", 0.7474, 0.2484, 0.079], ["Si", 0.4999, 0.4962, 0.0792], ["Ge", 0.7481, 0.7505, 0.0778], ["Si", 0.1215, 0.3774, 0.0402], ["Ge", 0.3729, 0.1176, 0.04], ["Si", 0.0972, 0.8647, 0.0352], ["Ge", 0.3757, 0.6245, 0.0416], ["Si", 0.6067, 0.3557, 0.0405], ["Ge", 0.8806, 0.1282, 0.0392], ["Si", 0.614, 0.8668, 0.0388], ["Ge", 0.8808, 0.6229, 0.039], ["Si", 0.0209, 0.2386, 0.0014], ["Ge", 0.225, 0.0111, 0.0005], ["Si", 0.9886, 0.6676, 0.9836], ["Ge", 0.2318, 0.519, 0.0005], ["Si", 0.5132, 0.2117, 0.9988], ["Ge", 0.7319, 0.0108, 0.0044], ["Si", 0.5207, 0.7111, 0.0009], ["Ge", 0.7309, 0.494, 0.0084], ["O", 0.2992, 0.0029, 0.9575], ["O", 0.1258, 0.1242, 0.3997], ["O", 0.9695, 0.3074, 0.963], ["O", 0.4606, 0.7311, 0.9604], ["Si", 0.5404, 0.0342, 0.6779], ["Ba", 0.5007, 0.4837, 0.939], ["Ba", 0.35, 0.6616, 0.8228], ["Ba", 0.8475, 0.7518, 0.5691], ["O", 0.3354, 0.8218, 0.8852], ["O", 0.3319, 0.0881, 0.5964], ["O", 0.86, 0.3295, 0.5651], ["Si", 0.6351, 0.7059, 0.767], ["Si", 0.4646, 0.1467, 0.6041], ["O", 0.4343, 0.9358, 0.677], ["O", 0.2232, 0.3015, 0.8088], ["O", 0.0055, 0.5341, 0.433], ["Si", 0.2444, 0.0933, 0.5585], ["Ba", 0.779, 0.9283, 0.7282], ["O", 0.4643, 0.2879, 0.5929], ["O", 0.9832, 0.9368, 0.7625], ["O", 0.0409, 0.7867, 0.8591], ["O", 0.574, 0.8003, 0.7374], ["O", 0.0122, 0.8236, 0.5298], ["O", 0.6591, 0.9119, 0.5302], ["O", 0.3648, 0.0607, 0.8772], ["Si", 0.788, 0.0394, 0.6365], ["O", 0.9683, 0.5491, 0.9545], ["O", 0.2741, 0.4746, 0.9549], ["O", 0.6405, 0.5706, 0.746], ["O", 0.4593, 0.2775, 0.8718], ["Ba", 0.1168, 0.5659, 0.6384], ["O", 0.8868, 0.5313, 0.6028], ["O", 0.7683, 0.9694, 0.5949], ["O", 0.2354, 0.7141, 0.7607], ["O", 0.7719, 0.7457, 0.7774], ["O", 0.0822, 0.5755, 0.7226], ["O", 0.2463, 0.7413, 0.4442], ["O", 0.6728, 0.3388, 0.5175], ["O", 0.1522, 0.9873, 0.8785], ["Si", 0.7909, 0.2638, 0.5279], ["O", 0.6624, 0.386, 0.7012], ["O", 0.0031, 0.3184, 0.8352], ["Ba", 0.802, 0.1742, 0.864], ["O", 0.6704, 0.9828, 0.6603], ["O", 0.6582, 0.3442, 0.8345], ["O", 0.4974, 0.1456, 0.649], ["O", 0.5085, 0.5104, 0.8663], ["Si", 0.2161, 0.6509, 0.7204], ["O", 0.4417, 0.3827, 0.8044], ["O", 0.559, 0.0725, 0.5788], ["O", 0.5966, 0.0756, 0.8641], ["O", 0.2837, 0.2639, 0.4358], ["O", 0.6997, 0.2354, 0.4329], ["Si", 0.1836, 0.3697, 0.549], ["O", 0.7524, 0.7825, 0.9093], ["O", 0.905, 0.4002, 0.8981], ["O", 0.6161, 0.1119, 0.9856], ["Ba", 0.1146, 0.6244, 0.4896], ["O", 0.8857, 0.2511, 0.494], ["O", 0.02, 0.3812, 0.6844], ["O", 0.7823, 0.1825, 0.6316], ["O", 0.826, 0.1089, 0.7844], ["O", 0.1221, 0.1443, 0.9861], ["Ba", 0.5101, 0.929, 0.9287], ["O", 0.1949, 0.7432, 0.685], ["Si", 0.4713, 0.1369, 0.856], ["O", 0.3808, 0.8884, 0.4052], ["Si", 0.9979, 0.4463, 0.8614], ["Ba", 0.4839, 0.2586, 0.4711], ["Ba", 0.1013, 0.1851, 0.4757], ["O", 0.0705, 0.4303, 0.5731], ["Ba", 0.7652, 0.0276, 0.4647], ["O", 0.5571, 0.6938, 0.8052], ["O", 0.7644, 0.434, 0.9598], ["O", 0.9151, 0.9986, 0.6547], ["Ba", 0.3947, 0.8765, 0.4892], ["Si", 0.0011, 0.4506, 0.7236], ["O", 0.3227, 0.5615, 0.7072], ["Si", 0.9578, 0.0478, 0.7897], ["Si", 0.5236, 0.385, 0.8445], ["O", 0.5093, 0.453, 0.4363], ["O", 0.1688, 0.389, 0.5053], ["O", 0.1431, 0.9911, 0.5687], ["Si", 0.2848, 0.9384, 0.863], ["O", 0.7554, 0.1251, 0.5398], ["O", 0.9678, 0.9925, 0.4343], ["O", 0.3532, 0.233, 0.7487], ["Ba", 0.775, 0.4653, 0.4647], ["Ba", 0.6634, 0.2594, 0.7628], ["O", 0.3049, 0.4355, 0.565], ["O", 0.6429, 0.6178, 0.4065], ["Si", 0.1275, 0.8414, 0.557], ["Ba", 0.7259, 0.6377, 0.8536], ["Ba", 0.41, 0.3584, 0.694], ["O", 0.8603, 0.4926, 0.7296], ["O", 0.1273, 0.4786, 0.8777], ["Ba", 0.1541, 0.9264, 0.6497], ["O", 0.135, 0.6529, 0.9888], ["Ba", 0.6878, 0.4033, 0.6251], ["Ba", 0.1763, 0.673, 0.9137], ["O", 0.96, 0.0074, 0.8351], ["O", 0.9276, 0.5444, 0.8374], ["Si", 0.9021, 0.4241, 0.9438], ["O", 0.1728, 0.2249, 0.5616], ["O", 0.2676, 0.3607, 0.634], ["O", 0.8718, 0.3776, 0.3994], ["O", 0.5389, 0.024, 0.4369], ["Si", 0.849, 0.8595, 0.9316], ["O", 0.9303, 0.9496, 0.9043], ["O", 0.4289, 0.1513, 0.8114], ["O", 0.4532, 0.2679, 0.9618], ["Si", 0.9259, 0.4641, 0.5644], ["Ba", 0.3873, 0.9559, 0.7557], ["Si", 0.0225, 0.925, 0.8685], ["O", 0.4607, 0.5008, 0.6234], ["Ba", 0.4934, 0.7011, 0.6747], ["Si", 0.3725, 0.4021, 0.6052], ["O", 0.903, 0.5426, 0.5273], ["Ba", 0.0078, 0.2395, 0.6287], ["O", 0.3061, 0.0817, 0.518], ["O", 0.7782, 0.9544, 0.9594], ["Si", 0.6813, 0.0167, 0.5601], ["Si", 0.7231, 0.5161, 0.7111], ["Si", 0.0816, 0.2895, 0.7968], ["O", 0.2487, 0.7955, 0.537], ["O", 0.6274, 0.6102, 0.9924], ["Ba", 0.2491, 0.2256, 0.9257], ["O", 0.0619, 0.1515, 0.7846], ["O", 0.7151, 0.6008, 0.6745], ["O", 0.0961, 0.7792, 0.5983], ["O", 0.0437, 0.3791, 0.7624], ["O", 0.5724, 0.0848, 0.7194], ["O", 0.2937, 0.9138, 0.8188], ["Ba", 0.0017, 0.7139, 0.7889], ["O", 0.9511, 0.779, 0.9556], ["Si", 0.3554, 0.2675, 0.7918]]}, "definitions": "The barrier for holes is the channel's valence edge less the insulator's, and that for electrons is the insulator's conduction edge less the channel's. By our own rule, the glass's valence edge passes over one filled level for every 20 anions, which in oxides usually puts it 0.2 to 0.7 eV under the highest, and with nitrogen can put it further. Its conduction edge passes over up to as many empty levels that are spread over fewer than ten atoms.", "run_times": ["r²SCAN and HSE06 on the channel's crystal in our DFT code (8 atoms): 40 s on 16 vCPUs (AMD EPYC).", "melt, quench and vibrations of the glass with PET-MAD, 6 runs (105 atoms): 1,019 to 1,570 s each on 4 vCPUs (AMD EPYC, Intel Xeon).", "r²SCAN relaxation of the glass in our DFT code, 6 runs (105 atoms): 133 to 418 s each on 16 vCPUs (AMD EPYC).", "levels of the glass in our DFT code, once with HSE06 and twice with dielectric-dependent PBE0, 6 runs (105 atoms): 228 to 705 s each on 16 vCPUs (AMD EPYC, Intel Xeon).", "melt and quench of the insulator on the channel with PET-MAD, 10 runs (224 atoms): 584 to 1,225 s each on 16 vCPUs (AMD EPYC, Intel Xeon).", "r²SCAN relaxation of the stack in our DFT code, 10 runs (224 atoms): 192 to 566 s each on 16 vCPUs (Intel Xeon)."]}